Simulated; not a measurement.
{"material": "amorphous Sb₄₀As₁₄Se₄₆", "family": "selector and phase-change alloys", "design": {"base": "Se", "second": "As", "second_percent": 14, "third": "Sb", "third_percent": 40, "fourth": null, "fourth_percent": 0}, "nominal_atomic_percent": {"As": 14.0, "Sb": 40.0, "Se": 46.0}, "method": "A learned potential (a NEP) cooled 6 melts of about 100 atoms (starting temperature 1200 K) at 0.7 K/ps, under 0.3 GPa, and another, PET-MAD, annealed them. r²SCAN+rVV10 then relaxed each glass's atoms and volume at 0 K. The melts were cooled under a load, which was chosen to bring six trial glasses near their measured densities. So fast a quench leaves more disorder than a real glass has, and the composition may really crystallise or unmix. VASP then calculated the cells in r²SCAN+rVV10 at one k-point, without spin. A cell counts as relaxed if no force is over 0.15 eV/Å. A learned potential proposes how the ions follow a strain or a field, and directions in which it slides are pinned. That can leave one cell's modulus a fifth too high. The moduli are Voigt's averages, an upper bound. Neighbours are counted within 0.4 Å of the sum of their covalent radii but not across four-membered rings, and their means are over the atoms. The mean bond length averages each kind of bond's median. The formation energy is from the elements' crystals and molecules, whose runs had their own cutoff and k-meshes, with no correction. The electrons' responses are plain r²SCAN's. The spectrum is of independent electrons on a finer mesh, with the empty bands raised by HSE06's shift. Tauc's line is fitted where α is 100,000 to 400,000 per cm. The index is at 1550 nm, from that spectrum alone. The index leaves out the defects' absorption, below the Tauc gap or under 0.25 eV in r²SCAN. A nearly gapless cell's index can be a fifth from the others'.", "check_against_measurements": {"summary": "Against measurements on chalcogenide films and glasses, this method's mean error, and its root-mean-square error in a change, were: density 3% low and 4% (32 cases, and 1 with no value); Young's modulus 14% low and 20% (32 cases); index 7% high and 11% (18 cases); dielectric constant κ 4% high and 24% (8 cases, and 2 with no value); Tauc gap 22% low and 29% (27 cases). Over amorphous materials of all sorts, they were 1% high and 2% for 50 bond lengths, and 1% high and 13% for 53 coordination numbers. Between like materials the Tauc gap did no better than predicting no change. There were too few cases to judge dielectric constant κ. No formation energy or thermal conductivity was compared.", "properties": {"density": {"bar": "met", "least_change_taken_as_resolved": "10%"}, "Young's modulus": {"bar": "missed, with an error in a change of 20%, against a bar of 13% and 44% for predicting no change", "least_change_taken_as_resolved": "22%"}, "refractive index": {"bar": "missed, with an error in a change of 11%, against a bar of 3.5% and 22% for predicting no change", "least_change_taken_as_resolved": "13%"}, "mean bond length": {"bar": "missed, with an error in a change of 2.7% among films, against a bar of 2% and 22% for predicting no change", "least_change_taken_as_resolved": "4%"}, "mean coordination number": {"bar": "missed, with an error in a change of 13% (15% among films), against a bar of 10% and 69% for predicting no change", "least_change_taken_as_resolved": "17%"}}, "failed": {"Tauc gap, between like materials": "an error in a change of 29%, against a bar of 9% and 24% for predicting no change"}}, "remarks": ["Tauc's line is fitted to the cells' mean r²SCAN spectrum of independent electrons, raised by that much, where α is 100,000 to 400,000 cm⁻¹."], "density_g_per_cm3": {"mean": 5.303, "standard_error": 0.036, "cells": 6}, "youngs_modulus_gpa": {"mean": 22.078, "standard_error": 0.855, "cells": 6}, "refractive_index": {"mean": 3.755, "standard_error": 0.12, "cells": 4}, "static_dielectric_constant": {"mean": 31.238, "standard_error": 4.897, "cells": 3}, "tauc_gap_ev": {"mean": 1.019, "standard_error": 0.064, "cells": 4}, "mean_coordination": {"mean": 2.67, "standard_error": 0.015, "cells": 6}, "mean_bond_length_angstrom": {"mean": 2.653, "standard_error": 0.003, "cells": 6}, "formation_energy_ev_per_atom": {"mean": -0.109, "standard_error": 0.002, "cells": 6}, "reuss_lower_bound_on_youngs_modulus_gpa": 20.171, "neighbours": {"As": {"As": {"number": 1.095, "median_distance_angstrom": 2.475}, "Sb": {"number": 1.655, "median_distance_angstrom": 2.709}, "Se": {"number": 0.321, "median_distance_angstrom": 2.42}}, "Sb": {"As": {"number": 0.579, "median_distance_angstrom": 2.709}, "Sb": {"number": 0.275, "median_distance_angstrom": 2.926}, "Se": {"number": 2.317, "median_distance_angstrom": 2.648}}, "Se": {"As": {"number": 0.098, "median_distance_angstrom": 2.42}, "Sb": {"number": 2.014, "median_distance_angstrom": 2.648}}}, "spectrum": {"note": "Near and below the gap it includes the defect states that so fast a quench leaves.", "photon_energy_ev": [0.5, 1.0, 1.5, 2.0, 2.5, 3.0, 3.5, 4.0], "epsilon_2": [0.0, 1.218, 4.173, 9.261, 13.611, 15.775, 15.759, 14.775]}, "notes_on_the_results": {"remarks": ["Cell 4 gave no response to a field. The electrons didn't reach self-consistency.", "HSE06's highest filled and lowest empty levels at Γ, which may be a defect's, lie 1.21, 1.07, 1.15, 1.21 eV apart in the cells. It puts the six levels on each side of the gap 0.34 eV further apart, on average, than r²SCAN does.", "The cells' own indices are 3.575, 4.054, 3.819, 3.548, and those cells' mean density is 5.312 g/cm³."]}, "run_times": ["melt and quench on a learned NEP in LAMMPS, and an anneal on PET-MAD-S 1.6, 6 runs (100 atoms): 969 to 1,056 s each on 4 vCPUs (AMD EPYC).", "r²SCAN+rVV10 relaxation in VASP, 6 runs (100 atoms): 610 to 2,009 s each on 16 vCPUs (AMD EPYC, Intel Xeon).", "r²SCAN response to a field in VASP, 3 runs (100 atoms): 1,134 to 2,168 s each on 16 vCPUs (Intel Xeon).", "r²SCAN+rVV10 force constants in VASP, 3 runs (100 atoms): 511 to 629 s each on 16 vCPUs (AMD EPYC, Intel Xeon).", "r²SCAN+rVV10 elastic constants in VASP, 6 runs (100 atoms): 760 to 1,451 s each on 16 vCPUs (AMD EPYC, Intel Xeon).", "HSE06 levels in VASP, 4 runs (100 atoms): 166 to 225 s each on 16 vCPUs (AMD EPYC, Intel Xeon).", "r²SCAN optical spectrum in VASP, 4 runs (100 atoms): 588 to 802 s each on 16 vCPUs (AMD EPYC).", "r²SCAN response to a field in VASP, with no result: 8,220 s on 16 vCPUs (AMD EPYC)."]}